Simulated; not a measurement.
{"material": "amorphous Ta₀.₆Dy₀.₄O₂.₁ on 4H-SiC", "family": "amorphous insulators on GaN and silicon carbide", "design": {"channel": "4H-SiC", "host": "Ta", "guest": "Dy", "share": 0.4, "nitrogen": 0}, "what": "one periodic stack of amorphous Ta₀.₆Dy₀.₄O₂.₁ and 4H-SiC(0001), with two interfaces", "formula": "Dy12Ta18C120H24O75Si120", "method": "Quenched from the melt with the learned potential PET-MAD, and partly relaxed in r²SCAN (our DFT code) with the channel's inner planes held. The barriers use this stack's line-up, HSE06 edges for the channel, and dielectric-dependent PBE0 edges for the vibrating glass. The channel is two mirrored halves, whose backs are capped with hydrogen and face each other across a gap.", "check_against_measurements": {"summary": "Barriers for holes were compared with 18 photoemission values from three groups, mostly of simple oxides on GaN. A change of insulator within one group's values was 0.63 eV off, against 1.03 eV for predicting no change, but among the metal oxides alone it was hardly better than predicting no change. Barriers for electrons failed the same check (1.6 eV off, no better than no change), and oxynitrides, the interface's own dipole and the other properties are unchecked.", "properties": {"barrier for holes": {"bar": "missed, with an error in a change of 0.63 eV, where 0.5 was allowed and predicting no change gives 1.03", "least_change_taken_as_resolved": "0.65 eV"}}, "failed": {"barrier for electrons": "an error in a change of 1.63 eV, against a bar of 0.50 and 1.60 for predicting no change"}}, "known_limit": "Against 12 measured cases on GaN and SiC, ten of this method's conduction edges were within about 0.8 eV, as often high as low. MgO's was about 3 eV too low, and that of an oxide of Al and Ti 1.5 eV too high. So a change in the barrier for electrons between insulators was no better than predicting none. Where our DFT code holds a lanthanide's 4f shell in the core, it uses pslibrary's PAW files with an added f projector. That projector was set by agreement with VASP, so a repeat in VASP isn't wholly independent.", "caveats": ["The learned potential treated Dy as Y. DFT has Dy with its 4f shell in the core, so the edges leave out any 4f levels.", "By our own rule, a cell is partly crystallised if its cations' strongest Bragg peak is over half a perfect crystal's. Glassy ones have 0.15 to 0.4 of it, and some lie between.", "The hybrid's gaps of these glasses can miss those of real films by about 2 eV either way. Silica's is 9.9 eV against a measured 8.9 (Afanas'ev and Stesmans, 2000), and MgO's barriers on GaN are 2.3 eV for holes and 0.1 for electrons, against a measured 1.2 and 2.8 (Supardan and colleagues, 2019)."], "quench_ps": 13.8, "partly_crystallised": false, "strongest_bragg_peak_of_the_cations": 0.331, "barriers_ev": {"electrons": 0.354, "holes": 2.464}, "r2scan_gap_at_one_k_point_ev": 2.596, "largest_force_left_ev_angstrom": 0.112, "structure_from_learned_potential": {"lattice_angstrom": [[9.228, 5.328, 0.0], [-9.228, 5.328, 0.0], [0.0, 0.0, 44.769]], "sites_fractional": [["Si", 0.0014, 0.5024, 0.6153], ["Si", 0.1635, 0.8327, 0.613], ["Si", 0.998, 0.0001, 0.6123], ["Si", 0.1661, 0.331, 0.613], ["Si", 0.3335, 0.6648, 0.6123], ["Si", 0.3359, 0.1679, 0.6117], ["Si", 0.5025, 0.4983, 0.6126], ["Si", 0.6613, 0.8388, 0.6136], ["Si", 0.493, 0.9977, 0.6088], ["Si", 0.6686, 0.3363, 0.6097], ["Si", 0.8331, 0.6668, 0.6107], ["Si", 0.8251, 0.1661, 0.6151], ["C", 0.166, 0.6659, 0.5991], ["C", 0.3275, 0.9991, 0.5973], ["C", 0.1662, 0.1656, 0.5989], ["C", 0.3335, 0.4973, 0.5989], ["C", 0.497, 0.8318, 0.597], ["C", 0.5007, 0.3342, 0.597], ["C", 0.6654, 0.6706, 0.5993], ["C", 0.8309, 0.0027, 0.5998], ["C", 0.6644, 0.1664, 0.5975], ["C", 0.8371, 0.5022, 0.5979], ["C", 0.9987, 0.8345, 0.5978], ["C", 0.9969, 0.3324, 0.6009], ["Si", 0.1661, 0.6662, 0.5566], ["Si", 0.3317, 0.9996, 0.5555], ["Si", 0.1665, 0.1664, 0.5562], ["Si", 0.3332, 0.4993, 0.5563], ["Si", 0.4995, 0.8325, 0.5555], ["Si", 0.4999, 0.3336, 0.5554], ["Si", 0.6662, 0.6678, 0.5564], ["Si", 0.8326, 0.0006, 0.5566], ["Si", 0.6669, 0.1667, 0.5556], ["Si", 0.8349, 0.5008, 0.5558], ["Si", 0.0001, 0.8337, 0.5559], ["Si", 0.9991, 0.3332, 0.5571], ["C", 0.1667, 0.5, 0.5419], ["C", 0.3333, 0.8333, 0.5419], ["C", 0.1667, 1.0, 0.5419], ["C", 0.3333, 0.3333, 0.5419], ["C", 0.5, 0.6667, 0.5419], ["C", 0.5, 0.1667, 0.5419], ["C", 0.6667, 0.5, 0.5419], ["C", 0.8333, 0.8333, 0.5419], ["C", 0.6667, 1.0, 0.5419], ["C", 0.8333, 0.3333, 0.5419], ["C", 0.0, 0.6667, 0.5419], ["C", 0.0, 0.1667, 0.5419], ["Si", 0.1667, 0.5, 0.4996], ["Si", 0.3333, 0.8333, 0.4996], ["Si", 0.1667, 1.0, 0.4996], ["Si", 0.3333, 0.3333, 0.4996], ["Si", 0.5, 0.6667, 0.4996], ["Si", 0.5, 0.1667, 0.4996], ["Si", 0.6667, 0.5, 0.4996], ["Si", 0.8333, 0.8333, 0.4996], ["Si", 0.6667, 1.0, 0.4996], ["Si", 0.8333, 0.3333, 0.4996], ["Si", 0.0, 0.6667, 0.4996], ["Si", 0.0, 0.1667, 0.4996], ["C", 0.1667, 0.6667, 0.4856], ["C", 0.3333, 0.0, 0.4856], ["C", 0.1667, 0.1667, 0.4856], ["C", 0.3333, 0.5, 0.4856], ["C", 0.5, 0.8333, 0.4856], ["C", 0.5, 0.3333, 0.4856], ["C", 0.6667, 0.6667, 0.4856], ["C", 0.8333, 0.0, 0.4856], ["C", 0.6667, 0.1667, 0.4856], ["C", 0.8333, 0.5, 0.4856], ["C", 0.0, 0.8333, 0.4856], ["C", 0.0, 0.3333, 0.4856], ["Si", 0.1667, 0.6667, 0.4434], ["Si", 0.3333, 0.0, 0.4434], ["Si", 0.1667, 0.1667, 0.4434], ["Si", 0.3333, 0.5, 0.4434], ["Si", 0.5, 0.8333, 0.4434], ["Si", 0.5, 0.3333, 0.4434], ["Si", 0.6667, 0.6667, 0.4434], ["Si", 0.8333, 0.0, 0.4434], ["Si", 0.6667, 0.1667, 0.4434], ["Si", 0.8333, 0.5, 0.4434], ["Si", 0.0, 0.8333, 0.4434], ["Si", 0.0, 0.3333, 0.4434], ["C", 1.0, 0.5, 0.4295], ["C", 0.1667, 0.8333, 0.4295], ["C", 0.0, 0.0, 0.4295], ["C", 0.1667, 0.3333, 0.4295], ["C", 0.3333, 0.6667, 0.4295], ["C", 0.3333, 0.1667, 0.4295], ["C", 0.5, 0.5, 0.4295], ["C", 0.6667, 0.8333, 0.4295], ["C", 0.5, 1.0, 0.4295], ["C", 0.6667, 0.3333, 0.4295], ["C", 0.8333, 0.6667, 0.4295], ["C", 0.8333, 0.1667, 0.4295], ["Si", 1.0, 0.5, 0.3872], ["Si", 0.1667, 0.8333, 0.3872], ["Si", 0.0, 0.0, 0.3872], ["Si", 0.1667, 0.3333, 0.3872], ["Si", 0.3333, 0.6667, 0.3872], ["Si", 0.3333, 0.1667, 0.3872], ["Si", 0.5, 0.5, 0.3872], ["Si", 0.6667, 0.8333, 0.3872], ["Si", 0.5, 1.0, 0.3872], ["Si", 0.6667, 0.3333, 0.3872], ["Si", 0.8333, 0.6667, 0.3872], ["Si", 0.8333, 0.1667, 0.3872], ["C", 0.1667, 0.6667, 0.3731], ["C", 0.3333, 0.0, 0.3731], ["C", 0.1667, 0.1667, 0.3731], ["C", 0.3333, 0.5, 0.3731], ["C", 0.5, 0.8333, 0.3731], ["C", 0.5, 0.3333, 0.3731], ["C", 0.6667, 0.6667, 0.3731], ["C", 0.8333, 0.0, 0.3731], ["C", 0.6667, 0.1667, 0.3731], ["C", 0.8333, 0.5, 0.3731], ["C", 0.0, 0.8333, 0.3731], ["C", 0.0, 0.3333, 0.3731], ["H", 0.1667, 0.6667, 0.3492], ["H", 0.3333, 0.0, 0.3492], ["H", 0.1667, 0.1667, 0.3492], ["H", 0.3333, 0.5, 0.3492], ["H", 0.5, 0.8333, 0.3492], ["H", 0.5, 0.3333, 0.3492], ["H", 0.6667, 0.6667, 0.3492], ["H", 0.8333, 0.0, 0.3492], ["H", 0.6667, 0.1667, 0.3492], ["H", 0.8333, 0.5, 0.3492], ["H", 0.0, 0.8333, 0.3492], ["H", 0.0, 0.3333, 0.3492], ["Si", 0.0003, 0.5056, 0.9994], ["Si", 0.166, 0.8343, 0.0004], ["Si", 0.0001, 0.0024, 0.0009], ["Si", 0.1686, 0.3405, 0.9979], ["Si", 0.335, 0.6719, 0.0002], ["Si", 0.3346, 0.1673, 0.9996], ["Si", 0.4998, 0.5031, 0.9982], ["Si", 0.6696, 0.8387, 0.0007], ["Si", 0.4993, 0.0018, 0.9996], ["Si", 0.6647, 0.3335, 0.9996], ["Si", 0.8302, 0.6637, 0.0008], ["Si", 0.8305, 0.1679, 0.0012], ["C", 0.1664, 0.669, 0.0143], ["C", 0.3322, 0.0003, 0.014], ["C", 0.1679, 0.1712, 0.0125], ["C", 0.3334, 0.5025, 0.0133], ["C", 0.5026, 0.8376, 0.0144], ["C", 0.4985, 0.3353, 0.0136], ["C", 0.6663, 0.669, 0.0136], ["C", 0.8354, 0.0036, 0.015], ["C", 0.6649, 0.1675, 0.0142], ["C", 0.8326, 0.4995, 0.0145], ["C", 0.9986, 0.8341, 0.0138], ["C", 0.0004, 0.3369, 0.0125], ["Si", 0.1665, 0.667, 0.0562], ["Si", 0.3333, 0.9999, 0.0562], ["Si", 0.1673, 0.1682, 0.0557], ["Si", 0.3333, 0.4999, 0.0556], ["Si", 0.5005, 0.8342, 0.0562], ["Si", 0.4996, 0.3338, 0.0557], ["Si", 0.6662, 0.6667, 0.056], ["Si", 0.8335, 0.0004, 0.0567], ["Si", 0.6661, 0.1666, 0.0562], ["Si", 0.8332, 0.4996, 0.0563], ["Si", 0.9997, 0.8333, 0.0562], ["Si", 0.0005, 0.3344, 0.0557], ["C", 0.1667, 0.5, 0.0702], ["C", 0.3333, 0.8333, 0.0702], ["C", 0.1667, 1.0, 0.0702], ["C", 0.3333, 0.3333, 0.0702], ["C", 0.5, 0.6667, 0.0702], ["C", 0.5, 0.1667, 0.0702], ["C", 0.6667, 0.5, 0.0702], ["C", 0.8333, 0.8333, 0.0702], ["C", 0.6667, 1.0, 0.0702], ["C", 0.8333, 0.3333, 0.0702], ["C", 0.0, 0.6667, 0.0702], ["C", 0.0, 0.1667, 0.0702], ["Si", 0.1667, 0.5, 0.1125], ["Si", 0.3333, 0.8333, 0.1125], ["Si", 0.1667, 1.0, 0.1125], ["Si", 0.3333, 0.3333, 0.1125], ["Si", 0.5, 0.6667, 0.1125], ["Si", 0.5, 0.1667, 0.1125], ["Si", 0.6667, 0.5, 0.1125], ["Si", 0.8333, 0.8333, 0.1125], ["Si", 0.6667, 1.0, 0.1125], ["Si", 0.8333, 0.3333, 0.1125], ["Si", 0.0, 0.6667, 0.1125], ["Si", 0.0, 0.1667, 0.1125], ["C", 0.1667, 0.6667, 0.1266], ["C", 0.3333, 0.0, 0.1266], ["C", 0.1667, 0.1667, 0.1266], ["C", 0.3333, 0.5, 0.1266], ["C", 0.5, 0.8333, 0.1266], ["C", 0.5, 0.3333, 0.1266], ["C", 0.6667, 0.6667, 0.1266], ["C", 0.8333, 0.0, 0.1266], ["C", 0.6667, 0.1667, 0.1266], ["C", 0.8333, 0.5, 0.1266], ["C", 0.0, 0.8333, 0.1266], ["C", 0.0, 0.3333, 0.1266], ["Si", 0.1667, 0.6667, 0.1687], ["Si", 0.3333, 0.0, 0.1687], ["Si", 0.1667, 0.1667, 0.1687], ["Si", 0.3333, 0.5, 0.1687], ["Si", 0.5, 0.8333, 0.1687], ["Si", 0.5, 0.3333, 0.1687], ["Si", 0.6667, 0.6667, 0.1687], ["Si", 0.8333, 0.0, 0.1687], ["Si", 0.6667, 0.1667, 0.1687], ["Si", 0.8333, 0.5, 0.1687], ["Si", 0.0, 0.8333, 0.1687], ["Si", 0.0, 0.3333, 0.1687], ["C", 1.0, 0.5, 0.1827], ["C", 0.1667, 0.8333, 0.1827], ["C", 0.0, 0.0, 0.1827], ["C", 0.1667, 0.3333, 0.1827], ["C", 0.3333, 0.6667, 0.1827], ["C", 0.3333, 0.1667, 0.1827], ["C", 0.5, 0.5, 0.1827], ["C", 0.6667, 0.8333, 0.1827], ["C", 0.5, 1.0, 0.1827], ["C", 0.6667, 0.3333, 0.1827], ["C", 0.8333, 0.6667, 0.1827], ["C", 0.8333, 0.1667, 0.1827], ["Si", 1.0, 0.5, 0.225], ["Si", 0.1667, 0.8333, 0.225], ["Si", 0.0, 0.0, 0.225], ["Si", 0.1667, 0.3333, 0.225], ["Si", 0.3333, 0.6667, 0.225], ["Si", 0.3333, 0.1667, 0.225], ["Si", 0.5, 0.5, 0.225], ["Si", 0.6667, 0.8333, 0.225], ["Si", 0.5, 1.0, 0.225], ["Si", 0.6667, 0.3333, 0.225], ["Si", 0.8333, 0.6667, 0.225], ["Si", 0.8333, 0.1667, 0.225], ["C", 0.1667, 0.6667, 0.2391], ["C", 0.3333, 0.0, 0.2391], ["C", 0.1667, 0.1667, 0.2391], ["C", 0.3333, 0.5, 0.2391], ["C", 0.5, 0.8333, 0.2391], ["C", 0.5, 0.3333, 0.2391], ["C", 0.6667, 0.6667, 0.2391], ["C", 0.8333, 0.0, 0.2391], ["C", 0.6667, 0.1667, 0.2391], ["C", 0.8333, 0.5, 0.2391], ["C", 0.0, 0.8333, 0.2391], ["C", 0.0, 0.3333, 0.2391], ["H", 0.1667, 0.6667, 0.263], ["H", 0.3333, 0.0, 0.263], ["H", 0.1667, 0.1667, 0.263], ["H", 0.3333, 0.5, 0.263], ["H", 0.5, 0.8333, 0.263], ["H", 0.5, 0.3333, 0.263], ["H", 0.6667, 0.6667, 0.263], ["H", 0.8333, 0.0, 0.263], ["H", 0.6667, 0.1667, 0.263], ["H", 0.8333, 0.5, 0.263], ["H", 0.0, 0.8333, 0.263], ["H", 0.0, 0.3333, 0.263], ["O", 0.1142, 0.7038, 0.8481], ["O", 0.7441, 0.9128, 0.9085], ["Dy", 0.5112, 0.6546, 0.6832], ["Ta", 0.0371, 0.3422, 0.8363], ["O", 0.7417, 0.8392, 0.8477], ["Dy", 0.4064, 0.5655, 0.867], ["O", 0.5083, 0.5113, 0.962], ["O", 0.5556, 0.3796, 0.7908], ["O", 0.022, 0.3172, 0.7058], ["O", 0.4114, 0.3731, 0.6992], ["O", 0.8441, 0.6464, 0.8631], ["O", 0.2423, 0.9936, 0.9056], ["O", 0.504, 0.6021, 0.7988], ["O", 0.793, 0.1593, 0.652], ["Ta", 0.6024, 0.0043, 0.6766], ["O", 0.0067, 0.5296, 0.9627], ["O", 0.6442, 0.8548, 0.6503], ["O", 0.0457, 0.5798, 0.72], ["O", 0.8783, 0.4185, 0.8413], ["O", 0.6245, 0.9231, 0.7676], ["Ta", 0.4974, 0.7199, 0.7674], ["Dy", 0.4973, 0.7724, 0.9313], ["O", 0.4316, 0.9224, 0.9094], ["Dy", 0.1111, 0.4542, 0.7515], ["Ta", 0.3762, 0.3895, 0.8065], ["O", 0.5015, 0.2383, 0.909], ["O", 0.8587, 0.5077, 0.911], ["O", 0.0004, 0.9561, 0.8061], ["Dy", 0.1298, 0.111, 0.7599], ["O", 0.2988, 0.9808, 0.8487], ["Ta", 0.1607, 0.3837, 0.9185], ["O", 0.9183, 0.7847, 0.9169], ["O", 0.5621, 0.1593, 0.6885], ["O", 0.4923, 0.0046, 0.963], ["O", 0.6773, 0.3496, 0.6461], ["Ta", 0.9573, 0.5573, 0.8724], ["Ta", 0.7641, 0.1253, 0.754], ["O", 0.0043, 0.505, 0.6526], ["O", 0.4636, 0.8382, 0.6962], ["O", 0.1215, 0.697, 0.9034], ["Ta", 0.5224, 0.3108, 0.6743], ["O", 0.3583, 0.951, 0.7875], ["Dy", 0.8171, 0.4271, 0.7918], ["Dy", 0.5622, 0.4435, 0.7401], ["O", 0.683, 0.4326, 0.7014], ["O", 0.0641, 0.426, 0.8784], ["Ta", 0.2858, 0.8424, 0.8768], ["O", 0.2989, 0.1684, 0.8024], ["Ta", 0.4565, 0.148, 0.7829], ["O", 0.934, 0.1335, 0.7633], ["O", 0.1526, 0.8266, 0.6493], ["O", 0.8613, 0.1507, 0.8336], ["Ta", 0.9863, 0.6958, 0.7435], ["Ta", 0.8633, 0.035, 0.9397], ["Dy", 0.6307, 0.4572, 0.931], ["O", 0.685, 0.8595, 0.964], ["Ta", 0.7991, 0.779, 0.8846], ["O", 0.2794, 0.5244, 0.7033], ["Dy", 0.2007, 0.6931, 0.6805], ["O", 0.4215, 0.3725, 0.847], ["O", 0.1486, 0.8265, 0.9633], ["O", 0.2706, 0.3221, 0.9003], ["O", 0.0396, 0.7984, 0.7034], ["O", 0.3415, 0.6851, 0.9648], ["O", 0.2623, 0.3569, 0.77], ["O", 0.108, 0.2031, 0.8429], ["O", 0.7338, 0.0854, 0.7129], ["O", 0.8445, 0.3333, 0.7474], ["O", 0.3921, 0.7638, 0.862], ["Dy", 0.2606, 0.1526, 0.8692], ["O", 0.7933, 0.5869, 0.7553], ["O", 0.6582, 0.3304, 0.9638], ["O", 0.9952, 0.964, 0.8713], ["O", 0.9821, 0.1913, 0.915], ["O", 0.146, 0.1549, 0.7129], ["O", 0.335, 0.1502, 0.963], ["O", 0.9904, 0.0041, 0.9637], ["O", 0.3098, 0.6665, 0.7629], ["O", 0.0887, 0.8843, 0.7592], ["O", 0.0356, 0.6337, 0.78], ["O", 0.2507, 0.4626, 0.8278], ["Ta", 0.9213, 0.0089, 0.8368], ["Ta", 0.1898, 0.3225, 0.6915], ["O", 0.8401, 0.6689, 0.6476], ["O", 0.5163, 0.4905, 0.6492], ["O", 0.0077, 0.3832, 0.7972], ["O", 0.542, 0.6412, 0.7352], ["Ta", 0.4024, 0.0739, 0.9318], ["Dy", 0.1485, 0.8488, 0.8073], ["Dy", 0.8453, 0.3526, 0.6891], ["O", 0.8225, 0.1536, 0.9642], ["O", 0.7682, 0.7868, 0.6951], ["O", 0.1682, 0.354, 0.9605], ["O", 0.6059, 0.6303, 0.8968], ["Ta", 0.9988, 0.6797, 0.9386], ["O", 0.1687, 0.3182, 0.6497], ["O", 0.3621, 0.1849, 0.6481], ["O", 0.3385, 0.658, 0.6486], ["Ta", 0.9272, 0.8238, 0.6744], ["O", 0.309, 0.5764, 0.9101], ["O", 0.9926, 0.9904, 0.6494], ["O", 0.654, 0.1826, 0.7848], ["O", 0.4806, 0.9871, 0.6448], ["O", 0.832, 0.6473, 0.9642], ["O", 0.4231, 0.1883, 0.7454]]}, "structure_after_r2scan": {"lattice_angstrom": [[9.228, 5.328, 0.0], [-9.228, 5.328, 0.0], [0.0, 0.0, 44.769]], "sites_fractional": [["Si", 0.0023, 0.501, 0.6152], ["Si", 0.164, 0.8319, 0.6127], ["Si", 0.9994, 0.9993, 0.612], ["Si", 0.1673, 0.3302, 0.6128], ["Si", 0.3351, 0.664, 0.6123], ["Si", 0.3373, 0.1672, 0.6119], ["Si", 0.5031, 0.4975, 0.6126], ["Si", 0.663, 0.8378, 0.613], ["Si", 0.494, 0.9965, 0.6091], ["Si", 0.6696, 0.3356, 0.6097], ["Si", 0.8337, 0.6663, 0.6107], ["Si", 0.8269, 0.1654, 0.6145], ["C", 0.1672, 0.6654, 0.5992], ["C", 0.3289, 0.9985, 0.5975], ["C", 0.1675, 0.1651, 0.5988], ["C", 0.3341, 0.4966, 0.5987], ["C", 0.4981, 0.8313, 0.5969], ["C", 0.5017, 0.3335, 0.5971], ["C", 0.6662, 0.6696, 0.5992], ["C", 0.8326, 0.002, 0.5995], ["C", 0.6649, 0.1656, 0.5976], ["C", 0.8378, 0.5016, 0.598], ["C", 0.9992, 0.8336, 0.5976], ["C", 0.9983, 0.3317, 0.6008], ["Si", 0.1664, 0.6661, 0.5566], ["Si", 0.3318, 0.9995, 0.5556], ["Si", 0.167, 0.1662, 0.5562], ["Si", 0.3335, 0.4991, 0.5563], ["Si", 0.4996, 0.8324, 0.5555], ["Si", 0.4999, 0.3333, 0.5555], ["Si", 0.6662, 0.6675, 0.5563], ["Si", 0.8329, 0.0005, 0.5565], ["Si", 0.6668, 0.1664, 0.5557], ["Si", 0.8351, 0.5006, 0.5559], ["Si", 0.0001, 0.8335, 0.5558], ["Si", 0.9993, 0.333, 0.557], ["C", 0.1667, 0.5, 0.5419], ["C", 0.3333, 0.8333, 0.5419], ["C", 0.1667, 1.0, 0.5419], ["C", 0.3333, 0.3333, 0.5419], ["C", 0.5, 0.6667, 0.5419], ["C", 0.5, 0.1667, 0.5419], ["C", 0.6667, 0.5, 0.5419], ["C", 0.8333, 0.8333, 0.5419], ["C", 0.6667, 1.0, 0.5419], ["C", 0.8333, 0.3333, 0.5419], ["C", 0.0, 0.6667, 0.5419], ["C", 0.0, 0.1667, 0.5419], ["Si", 0.1667, 0.5, 0.4996], ["Si", 0.3333, 0.8333, 0.4996], ["Si", 0.1667, 1.0, 0.4996], ["Si", 0.3333, 0.3333, 0.4996], ["Si", 0.5, 0.6667, 0.4996], ["Si", 0.5, 0.1667, 0.4996], ["Si", 0.6667, 0.5, 0.4996], ["Si", 0.8333, 0.8333, 0.4996], ["Si", 0.6667, 1.0, 0.4996], ["Si", 0.8333, 0.3333, 0.4996], ["Si", 0.0, 0.6667, 0.4996], ["Si", 0.0, 0.1667, 0.4996], ["C", 0.1667, 0.6667, 0.4856], ["C", 0.3333, 0.0, 0.4856], ["C", 0.1667, 0.1667, 0.4856], ["C", 0.3333, 0.5, 0.4856], ["C", 0.5, 0.8333, 0.4856], ["C", 0.5, 0.3333, 0.4856], ["C", 0.6667, 0.6667, 0.4856], ["C", 0.8333, 0.0, 0.4856], ["C", 0.6667, 0.1667, 0.4856], ["C", 0.8333, 0.5, 0.4856], ["C", 0.0, 0.8333, 0.4856], ["C", 0.0, 0.3333, 0.4856], ["Si", 0.1667, 0.6667, 0.4434], ["Si", 0.3333, 0.0, 0.4434], ["Si", 0.1667, 0.1667, 0.4434], ["Si", 0.3333, 0.5, 0.4434], ["Si", 0.5, 0.8333, 0.4434], ["Si", 0.5, 0.3333, 0.4434], ["Si", 0.6667, 0.6667, 0.4434], ["Si", 0.8333, 0.0, 0.4434], ["Si", 0.6667, 0.1667, 0.4434], ["Si", 0.8333, 0.5, 0.4434], ["Si", 0.0, 0.8333, 0.4434], ["Si", 0.0, 0.3333, 0.4434], ["C", 1.0, 0.5, 0.4295], ["C", 0.1667, 0.8333, 0.4295], ["C", 0.0, 0.0, 0.4295], ["C", 0.1667, 0.3333, 0.4295], ["C", 0.3333, 0.6667, 0.4295], ["C", 0.3333, 0.1667, 0.4295], ["C", 0.5, 0.5, 0.4295], ["C", 0.6667, 0.8333, 0.4295], ["C", 0.5, 1.0, 0.4295], ["C", 0.6667, 0.3333, 0.4295], ["C", 0.8333, 0.6667, 0.4295], ["C", 0.8333, 0.1667, 0.4295], ["Si", 1.0, 0.5, 0.3872], ["Si", 0.1667, 0.8333, 0.3872], ["Si", 0.0, 0.0, 0.3872], ["Si", 0.1667, 0.3333, 0.3872], ["Si", 0.3333, 0.6667, 0.3872], ["Si", 0.3333, 0.1667, 0.3872], ["Si", 0.5, 0.5, 0.3872], ["Si", 0.6667, 0.8333, 0.3872], ["Si", 0.5, 1.0, 0.3872], ["Si", 0.6667, 0.3333, 0.3872], ["Si", 0.8333, 0.6667, 0.3872], ["Si", 0.8333, 0.1667, 0.3872], ["C", 0.1667, 0.6667, 0.3731], ["C", 0.3333, 0.0, 0.3731], ["C", 0.1667, 0.1667, 0.3731], ["C", 0.3333, 0.5, 0.3731], ["C", 0.5, 0.8333, 0.3731], ["C", 0.5, 0.3333, 0.3731], ["C", 0.6667, 0.6667, 0.3731], ["C", 0.8333, 0.0, 0.3731], ["C", 0.6667, 0.1667, 0.3731], ["C", 0.8333, 0.5, 0.3731], ["C", 0.0, 0.8333, 0.3731], ["C", 0.0, 0.3333, 0.3731], ["H", 0.1667, 0.6667, 0.3492], ["H", 0.3333, 0.0, 0.3492], ["H", 0.1667, 0.1667, 0.3492], ["H", 0.3333, 0.5, 0.3492], ["H", 0.5, 0.8333, 0.3492], ["H", 0.5, 0.3333, 0.3492], ["H", 0.6667, 0.6667, 0.3492], ["H", 0.8333, 0.0, 0.3492], ["H", 0.6667, 0.1667, 0.3492], ["H", 0.8333, 0.5, 0.3492], ["H", 0.0, 0.8333, 0.3492], ["H", 0.0, 0.3333, 0.3492], ["Si", 0.0, 0.5029, 0.9998], ["Si", 0.1651, 0.8319, 0.0004], ["Si", 0.9993, 0.0001, 0.0008], ["Si", 0.168, 0.3376, 0.9983], ["Si", 0.335, 0.6701, 0.0002], ["Si", 0.3335, 0.165, 0.9996], ["Si", 0.5, 0.5013, 0.9979], ["Si", 0.6686, 0.8368, 0.0009], ["Si", 0.4988, 0.0002, 0.9998], ["Si", 0.6645, 0.3317, 0.9996], ["Si", 0.8303, 0.6619, 0.0008], ["Si", 0.8298, 0.1658, 0.001], ["C", 0.1666, 0.6673, 0.0143], ["C", 0.3314, 0.9984, 0.0139], ["C", 0.1673, 0.1689, 0.0124], ["C", 0.3335, 0.5008, 0.0131], ["C", 0.5019, 0.8361, 0.0144], ["C", 0.4981, 0.3336, 0.0134], ["C", 0.6662, 0.6674, 0.0134], ["C", 0.8348, 0.0019, 0.015], ["C", 0.6648, 0.1661, 0.0141], ["C", 0.8322, 0.4977, 0.0145], ["C", 0.9982, 0.8325, 0.0137], ["C", 0.9998, 0.3345, 0.0125], ["Si", 0.1666, 0.6668, 0.0562], ["Si", 0.3331, 0.9994, 0.0561], ["Si", 0.1672, 0.1676, 0.0557], ["Si", 0.3334, 0.4996, 0.0556], ["Si", 0.5005, 0.834, 0.0562], ["Si", 0.4994, 0.3334, 0.0556], ["Si", 0.6662, 0.6663, 0.0559], ["Si", 0.8333, 0.0001, 0.0567], ["Si", 0.6661, 0.1663, 0.0562], ["Si", 0.833, 0.4992, 0.0563], ["Si", 0.9995, 0.8329, 0.0562], ["Si", 0.0001, 0.3339, 0.0557], ["C", 0.1667, 0.5, 0.0702], ["C", 0.3333, 0.8333, 0.0702], ["C", 0.1667, 1.0, 0.0702], ["C", 0.3333, 0.3333, 0.0702], ["C", 0.5, 0.6667, 0.0702], ["C", 0.5, 0.1667, 0.0702], ["C", 0.6667, 0.5, 0.0702], ["C", 0.8333, 0.8333, 0.0702], ["C", 0.6667, 1.0, 0.0702], ["C", 0.8333, 0.3333, 0.0702], ["C", 0.0, 0.6667, 0.0702], ["C", 0.0, 0.1667, 0.0702], ["Si", 0.1667, 0.5, 0.1125], ["Si", 0.3333, 0.8333, 0.1125], ["Si", 0.1667, 1.0, 0.1125], ["Si", 0.3333, 0.3333, 0.1125], ["Si", 0.5, 0.6667, 0.1125], ["Si", 0.5, 0.1667, 0.1125], ["Si", 0.6667, 0.5, 0.1125], ["Si", 0.8333, 0.8333, 0.1125], ["Si", 0.6667, 1.0, 0.1125], ["Si", 0.8333, 0.3333, 0.1125], ["Si", 0.0, 0.6667, 0.1125], ["Si", 0.0, 0.1667, 0.1125], ["C", 0.1667, 0.6667, 0.1266], ["C", 0.3333, 0.0, 0.1266], ["C", 0.1667, 0.1667, 0.1266], ["C", 0.3333, 0.5, 0.1266], ["C", 0.5, 0.8333, 0.1266], ["C", 0.5, 0.3333, 0.1266], ["C", 0.6667, 0.6667, 0.1266], ["C", 0.8333, 0.0, 0.1266], ["C", 0.6667, 0.1667, 0.1266], ["C", 0.8333, 0.5, 0.1266], ["C", 0.0, 0.8333, 0.1266], ["C", 0.0, 0.3333, 0.1266], ["Si", 0.1667, 0.6667, 0.1687], ["Si", 0.3333, 0.0, 0.1687], ["Si", 0.1667, 0.1667, 0.1687], ["Si", 0.3333, 0.5, 0.1687], ["Si", 0.5, 0.8333, 0.1687], ["Si", 0.5, 0.3333, 0.1687], ["Si", 0.6667, 0.6667, 0.1687], ["Si", 0.8333, 0.0, 0.1687], ["Si", 0.6667, 0.1667, 0.1687], ["Si", 0.8333, 0.5, 0.1687], ["Si", 0.0, 0.8333, 0.1687], ["Si", 0.0, 0.3333, 0.1687], ["C", 1.0, 0.5, 0.1827], ["C", 0.1667, 0.8333, 0.1827], ["C", 0.0, 0.0, 0.1827], ["C", 0.1667, 0.3333, 0.1827], ["C", 0.3333, 0.6667, 0.1827], ["C", 0.3333, 0.1667, 0.1827], ["C", 0.5, 0.5, 0.1827], ["C", 0.6667, 0.8333, 0.1827], ["C", 0.5, 1.0, 0.1827], ["C", 0.6667, 0.3333, 0.1827], ["C", 0.8333, 0.6667, 0.1827], ["C", 0.8333, 0.1667, 0.1827], ["Si", 1.0, 0.5, 0.225], ["Si", 0.1667, 0.8333, 0.225], ["Si", 0.0, 0.0, 0.225], ["Si", 0.1667, 0.3333, 0.225], ["Si", 0.3333, 0.6667, 0.225], ["Si", 0.3333, 0.1667, 0.225], ["Si", 0.5, 0.5, 0.225], ["Si", 0.6667, 0.8333, 0.225], ["Si", 0.5, 1.0, 0.225], ["Si", 0.6667, 0.3333, 0.225], ["Si", 0.8333, 0.6667, 0.225], ["Si", 0.8333, 0.1667, 0.225], ["C", 0.1667, 0.6667, 0.2391], ["C", 0.3333, 0.0, 0.2391], ["C", 0.1667, 0.1667, 0.2391], ["C", 0.3333, 0.5, 0.2391], ["C", 0.5, 0.8333, 0.2391], ["C", 0.5, 0.3333, 0.2391], ["C", 0.6667, 0.6667, 0.2391], ["C", 0.8333, 0.0, 0.2391], ["C", 0.6667, 0.1667, 0.2391], ["C", 0.8333, 0.5, 0.2391], ["C", 0.0, 0.8333, 0.2391], ["C", 0.0, 0.3333, 0.2391], ["H", 0.1667, 0.6667, 0.263], ["H", 0.3333, 0.0, 0.263], ["H", 0.1667, 0.1667, 0.263], ["H", 0.3333, 0.5, 0.263], ["H", 0.5, 0.8333, 0.263], ["H", 0.5, 0.3333, 0.263], ["H", 0.6667, 0.6667, 0.263], ["H", 0.8333, 0.0, 0.263], ["H", 0.6667, 0.1667, 0.263], ["H", 0.8333, 0.5, 0.263], ["H", 0.0, 0.8333, 0.263], ["H", 0.0, 0.3333, 0.263], ["O", 0.1144, 0.6996, 0.8481], ["O", 0.7459, 0.9055, 0.908], ["Dy", 0.5159, 0.6512, 0.6831], ["Ta", 0.0413, 0.3351, 0.8357], ["O", 0.7501, 0.8342, 0.8461], ["Dy", 0.3945, 0.5446, 0.8689], ["O", 0.5108, 0.5095, 0.9616], ["O", 0.5666, 0.3717, 0.7908], ["O", 0.0301, 0.312, 0.7058], ["O", 0.4184, 0.3695, 0.6996], ["O", 0.8398, 0.6344, 0.8627], ["O", 0.2416, 0.9857, 0.9059], ["O", 0.5144, 0.5936, 0.797], ["O", 0.7967, 0.1582, 0.6516], ["Ta", 0.6083, 0.9991, 0.6759], ["O", 0.0052, 0.5235, 0.9629], ["O", 0.6473, 0.8545, 0.6499], ["O", 0.0555, 0.5747, 0.7196], ["O", 0.8868, 0.4129, 0.8405], ["O", 0.6373, 0.9196, 0.7663], ["Ta", 0.5085, 0.7165, 0.7666], ["Dy", 0.497, 0.7642, 0.931], ["O", 0.4338, 0.9181, 0.9095], ["Dy", 0.1211, 0.4504, 0.7511], ["Ta", 0.3841, 0.3847, 0.8066], ["O", 0.4991, 0.2329, 0.9089], ["O", 0.8612, 0.4995, 0.9109], ["O", 0.0143, 0.9511, 0.8057], ["Dy", 0.1415, 0.1052, 0.7592], ["O", 0.3043, 0.9738, 0.849], ["Ta", 0.1571, 0.3735, 0.9191], ["O", 0.9135, 0.7719, 0.9159], ["O", 0.5665, 0.155, 0.6882], ["O", 0.4914, 0.0019, 0.963], ["O", 0.6803, 0.3489, 0.6462], ["Ta", 0.9576, 0.5518, 0.872], ["Ta", 0.7757, 0.1214, 0.753], ["O", 0.0072, 0.5028, 0.6526], ["O", 0.4722, 0.8352, 0.6962], ["O", 0.1209, 0.6904, 0.9032], ["Ta", 0.527, 0.3049, 0.6746], ["O", 0.3681, 0.9475, 0.7879], ["Dy", 0.8253, 0.4216, 0.791], ["Dy", 0.5683, 0.4392, 0.7405], ["O", 0.6883, 0.4264, 0.7019], ["O", 0.0728, 0.4213, 0.8774], ["Ta", 0.2873, 0.8345, 0.8774], ["O", 0.3093, 0.166, 0.8022], ["Ta", 0.4666, 0.1445, 0.7828], ["O", 0.9454, 0.1279, 0.7618], ["O", 0.15, 0.8244, 0.649], ["O", 0.8694, 0.1446, 0.8325], ["Ta", 0.9938, 0.6888, 0.743], ["Ta", 0.8595, 0.0279, 0.9401], ["Dy", 0.6321, 0.4529, 0.9309], ["O", 0.6828, 0.8571, 0.9639], ["Ta", 0.7972, 0.7725, 0.8838], ["O", 0.2864, 0.5185, 0.7031], ["Dy", 0.2011, 0.6901, 0.6794], ["O", 0.4262, 0.3649, 0.8471], ["O", 0.1471, 0.8215, 0.963], ["O", 0.2694, 0.3162, 0.8997], ["O", 0.0415, 0.788, 0.7029], ["O", 0.3438, 0.6842, 0.9648], ["O", 0.2729, 0.3505, 0.7693], ["O", 0.1161, 0.1976, 0.8424], ["O", 0.7423, 0.0854, 0.7118], ["O", 0.8561, 0.3298, 0.7466], ["O", 0.3883, 0.7486, 0.8634], ["Dy", 0.2658, 0.1455, 0.8695], ["O", 0.801, 0.58, 0.7554], ["O", 0.6583, 0.3275, 0.9637], ["O", 0.9984, 0.9578, 0.8712], ["O", 0.9778, 0.1851, 0.9149], ["O", 0.1531, 0.1483, 0.712], ["O", 0.3326, 0.1468, 0.9628], ["O", 0.9891, 0.9997, 0.9634], ["O", 0.3213, 0.663, 0.7619], ["O", 0.0981, 0.8772, 0.7586], ["O", 0.0451, 0.6256, 0.7791], ["O", 0.2576, 0.4555, 0.8268], ["Ta", 0.9309, 0.0029, 0.8359], ["Ta", 0.1971, 0.3179, 0.691], ["O", 0.8404, 0.6692, 0.6476], ["O", 0.5173, 0.4901, 0.6492], ["O", 0.0156, 0.3763, 0.7964], ["O", 0.5514, 0.6372, 0.7343], ["Ta", 0.4014, 0.0695, 0.9323], ["Dy", 0.1563, 0.8416, 0.8068], ["Dy", 0.8515, 0.3459, 0.6891], ["O", 0.8213, 0.1498, 0.964], ["O", 0.7757, 0.7893, 0.6944], ["O", 0.1674, 0.3461, 0.9609], ["O", 0.6034, 0.624, 0.8959], ["Ta", 0.9978, 0.6719, 0.9388], ["O", 0.1717, 0.3179, 0.6495], ["O", 0.3646, 0.1826, 0.6484], ["O", 0.3417, 0.6571, 0.6485], ["Ta", 0.9347, 0.8243, 0.6739], ["O", 0.3051, 0.5665, 0.912], ["O", 0.9954, 0.9902, 0.649], ["O", 0.6649, 0.1784, 0.7836], ["O", 0.4813, 0.9831, 0.6451], ["O", 0.8332, 0.6447, 0.964], ["O", 0.4271, 0.1804, 0.7455]]}, "definitions": "The barrier for holes is the channel's valence edge less the insulator's, and that for electrons is the insulator's conduction edge less the channel's. By our own rule, the glass's valence edge passes over one filled level for every 20 anions, which in oxides usually puts it 0.2 to 0.7 eV under the highest, and with nitrogen can put it further. Its conduction edge passes over up to as many empty levels that are spread over fewer than ten atoms.", "run_times": ["r²SCAN and HSE06 on the channel's crystal in our DFT code (8 atoms): 8 s on 16 vCPUs (Intel Xeon).", "melt, quench and vibrations of the glass with PET-MAD, 6 runs (93 atoms): 1,343 to 2,155 s each on 4 vCPUs (AMD EPYC).", "r²SCAN relaxation of the glass in our DFT code, 6 runs (93 atoms): 147 to 464 s each on 16 vCPUs (AMD EPYC, Intel Xeon).", "levels of the glass in our DFT code, once with HSE06 and twice with dielectric-dependent PBE0, 6 runs (93 atoms): 203 to 456 s each on 16 vCPUs (AMD EPYC, Intel Xeon).", "melt and quench of the insulator on the channel with PET-MAD, 10 runs (273 atoms): 717 to 4,980 s each on 16 vCPUs (AMD EPYC, Intel Xeon).", "r²SCAN relaxation of the stack in our DFT code, 10 runs (369 atoms): 202 to 320 s each on 16 vCPUs (AMD EPYC)."]}